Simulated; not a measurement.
{"formula": "AsSO5", "space_group": "P-1", "property": "Bader charges", "method": {"name": "r²SCAN, with Bader's analysis of the density", "program": "our DFT code", "known_error": "In our tests on over 100 crystals, our DFT code's and VASP's mean charges of an element differed by 0.01 e in the median, and by about 0.3 e at most, in perchlorates, where our DFT code's match a calculation with all the electrons."}, "notes": ["Sites are numbered by element in the order of the structure's list, and are given only where an element's atoms differ by 0.05 e or more.", "A Bader charge is not an oxidation state: in a salt it's usually smaller, and in an alloy it also counts how the atoms share the space.", "Our own script averages the atoms' charges, and gives any maximum of the density on a bond between two like atoms of a non-metal or metalloid to those atoms.", "The remaining notes are on the crystal's structure and ground state.", "The gap in r²SCAN is typically 20 to 30% too narrow, by our tests."], "values": {"mean_charges_e": {"As": 2.41, "S": 4.07, "O": -1.3}, "charges_of_unlike_sites_e": {"As1": 2.01, "As2": 2.81, "O1": -1.11, "O2": -1.33, "O3": -1.35, "O4": -1.35, "O5": -1.34}, "mean_basin_volumes_Å3": {"As": 8.8, "S": 3.5, "O": 14.6}}, "structure": {"cell": {"a": 5.069, "b": 5.497, "c": 6.893, "alpha": 107.24, "beta": 105.12, "gamma": 99.22}, "sites": [["As", "1a", 0, 0, 0], ["As", "1b", 0, 0, 0.5], ["S", "2i", 0.342, 0.665, 0.2579], ["O", "2i", 0.0966, 0.942, 0.7317], ["O", "2i", 0.1154, 0.6791, 0.3611], ["O", "2i", 0.3164, 0.389, 0.1416], ["O", "2i", 0.3223, 0.8189, 0.1153], ["O", "2i", 0.3799, 0.227, 0.5622]], "relaxed_in": "r²SCAN", "starting_structure": "a calculated one from the Alexandria database"}, "ground_state": {"method": "r²SCAN", "program": "our DFT code", "energy_above_hull_meV_per_atom": 99, "magnetic_order": "none"}, "run_times": {"this_property": ["Our DFT code, r²SCAN single point with Bader charges (14 atoms, 240 k-points): 11 s on 16 vCPUs (AMD EPYC)."]}}